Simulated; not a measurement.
{"formula": "CdGa2Br6", "space_group": "C2/c", "property": "spin–orbit splittings at the band edges", "method": {"name": "r²SCAN with spin–orbit coupling", "program": "dft", "known_error": "In our tests on 11 semiconductors with no atom heavier than tellurium, r²SCAN's split-off energies were typically 5% under the measured ones (in Carrier and Wei, arXiv:cond-mat/0403409), while its gaps are usually too narrow, and its spin splittings have had only one test against measurement (Sakano et al., arXiv:1205.3005)."}, "notes": ["The bands, and so the gap, were made self-consistent with spin–orbit coupling, with no atom moved.", "The crystal has an inversion, which with time reversal keeps every level twofold, so no band's spins are split.", "Coordinates of k are in the reciprocal axes of the conventional cell.", "The remaining notes are on the crystal's structure and ground state.", "The gap of a halide in r²SCAN+rVV10 is typically 25 to 35% too narrow, by our tests."], "caution": "The crystal's structure or ground state is in some doubt; see the notes after the results.", "values": {"r²SCAN_gap_without_the_coupling_eV": 3.04, "r²SCAN_gap_with_the_coupling_eV": 2.99, "valence_top_at": "near k = (0.58, 0, −0.04)", "conduction_bottom_at": "zone-boundary point k = (1, 0, 0)", "valence_spin_splitting_meV": 0, "valence_spin_splitting_coefficient_α_eV_Å": 0, "conduction_spin_splitting_meV": 0, "conduction_spin_splitting_coefficient_α_eV_Å": 0}, "structure": {"cell": {"a": 14.5, "b": 11.536, "c": 6.704, "beta": 102.04}, "sites": [["Cd", "4e", 0, 0.06, 0.25], ["Ga", "8f", 0.084, 0.4254, 0.2608], ["Br", "8f", 0.1124, 0.0941, 0.6056], ["Br", "8f", 0.1676, 0.4199, 0.6212], ["Br", "8f", 0.1277, 0.2587, 0.1095]], "relaxed_in": "r²SCAN+rVV10", "starting_structure": "a calculated one from the Alexandria database"}, "ground_state": {"method": "r²SCAN+rVV10", "program": "dft", "energy_above_hull_meV_per_atom": 38, "magnetic_order": "none"}, "notes_on_the_results": {"notes": ["Without the coupling, neither edge is a threefold level that lies clear of the other bands, so no split-off energy is given.", "The remaining notes are on the crystal's structure and ground state.", "The crystal's relaxation moved far from the starting structure."]}, "run_times": {"this_property": ["r²SCAN single point (18 atoms, 24 k-points): 19 s on 4 vCPUs (Intel Xeon).", "r²SCAN single point (18 atoms, 75 k-points): 17 s on 16 vCPUs (Intel Xeon).", "r²SCAN single point with band energies, 2 runs (18 atoms, 24 k-points): 12 s (bands at 16 k-points) and 15 s (bands at 57 k-points) on 16 vCPUs (Intel Xeon).", "r²SCAN+SOC single point with band energies (18 atoms, 24 k-points, with a search for the band edges over many further k-points): 26 s on 16 vCPUs (Intel Xeon).", "Together these used 20 vCPU-minutes."]}}